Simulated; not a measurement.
{"formula": "Ag(O2)F", "space_group": "Cmcm", "property": "electric field gradients and quadrupole couplings", "method": {"name": "r²SCAN+rVV10", "program": "dft", "known_error": "In our tests on 74 crystals, none a known magnet or with a U, 83 quadrupole couplings lay typically 10% from the measured ones, but small ones can be far off, and in four salts with nearly degenerate d orbitals Fe's Mössbauer splittings were mostly 1.6 to 3 times too large."}, "notes": ["The gradients are for atoms at rest. Vzz is the tensor's principal value of largest size. A coupling is the size of eQVzz/h, for the isotope's tabulated quadrupole moment Q (Stone, IAEA, INDC(NDS)-0833, 2021).", "The gradients are those of the magnetic state, whose order, uneven filling of the orbitals or slight distortion can give a site a gradient or an asymmetry that the structure's symmetry forbids. Where it makes a site's atoms differ, the largest is given. An NQR line leaves out the hyperfine field of that order, which would split it.", "The remaining notes are on the crystal's structure and ground state.", "Where the moments lie on non-metals, the gap in r²SCAN+rVV10 can be far narrower than a hybrid functional's.", "r²SCAN+rVV10 can choose the wrong magnetic order, or give one to a crystal that really has none."], "caution": "The crystal's structure or ground state is in some doubt; see the notes after the results.", "values": {"sites": {"Ag": {"Vzz_1e21_V_per_m2": -11.9, "asymmetry": 0.52}, "O": {"Vzz_1e21_V_per_m2": 15.1, "asymmetry": 0.02, "Vzz_axis": "along a (towards a neighbouring O)", "isotope": "17O", "quadrupole_coupling_size_MHz": 9.36, "highest_NQR_line_MHz": 2.81}, "F": {"Vzz_1e21_V_per_m2": 8.98, "asymmetry": 0.07}}}, "structure": {"cell": {"a": 4.219, "b": 11.261, "c": 4.365}, "sites": [["Ag", "4c", 0, 0.166, 0.25], ["O", "8g", 0.1441, 0.4435, 0.25], ["F", "4c", 0, 0.7129, 0.25]], "relaxed_in": "r²SCAN+rVV10", "starting_structure": "a calculated one from the Materials Project"}, "ground_state": {"method": "r²SCAN+rVV10", "program": "dft", "energy_above_hull_meV_per_atom": 70, "magnetic_order": "antiferromagnetic"}, "notes_on_the_results": {"notes": ["Among the atoms of O, Vzz lies along 2 different directions.", "By Löwdin's projections, O's p orbital along the axis of Vzz holds 1.17 electrons, and the two across it 1.52 each on average. These counts move charge from anions to cations, so they compare only between sites with like neighbours, and to about 0.03 electron. In our tests such counts followed large changes of a gradient, but not always those of about 10%.", "The remaining notes are on the crystal's structure and ground state.", "The crystal's relaxation moved far from the starting structure.", "The crystal's relaxation began in space group C2/m with 8 atoms in the primitive cell, and ended within 0.03 Å of the higher symmetry of space group Cmcm."]}, "run_times": {"this_property": ["r²SCAN+rVV10 single point with electric field gradients (16 atoms, 192 k-points, spin-polarised): 20 s on 16 vCPUs (AMD EPYC).", "r²SCAN+rVV10 single point (16 atoms, 192 k-points, spin-polarised): 13 s on 16 vCPUs (AMD EPYC).", "Together these used 8.8 vCPU-minutes."]}}